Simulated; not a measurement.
{"formula": "C10H7Cl2NO", "space_group": "P-1", "property": "refractive index and optical absorption", "method": {"name": "r²SCAN+rVV10 by independent particles, moved to HSE06's gap, without excitons, local fields, phonons or spin–orbit coupling", "program": "dft", "known_error": "In our tests on three crystals of molecules or rare-gas atoms the refractive index was 6 to 9% too high, partly because their relaxed cells are denser than the measured ones."}, "notes": ["Local fields, which are strong in a molecule or a molecular ion, would lower the index most along its bonds, and can halve the birefringence, though they hardly changed a carbonate's.", "The onsets rest on HSE06's gap, which is too narrow in such crystals, and leave out excitons, which lower a real edge and so take back much of that error, or reverse it. In our two tests, that gap lay 0.3 and 0.4 eV above the measured edge of absorption.", "Coordinates of k are in the reciprocal axes of the conventional cell.", "The remaining notes are on the crystal's structure and ground state.", "In a crystal of molecules, the gap in r²SCAN+rVV10 was typically 35 to 45% narrower than by G₀W₀ in our tests."], "values": {"refractive_index_at_long_wavelengths": 1.9, "electronic_permittivity": 3.6, "refractive_index_at_589_nm": 1.98, "refractive_index_at_589_nm_by_polarisation": {"nearly perpendicular to the bc plane": 1.57, "at 20° from c": 2.02, "at 46° from b": 2.29}, "birefringence_at_long_wavelengths": 0.609, "birefringence_at_589_nm": 0.728, "abbe_number": 13, "onset_of_direct_absorption_at_1_per_μm_eV": 3.37, "onset_above_band_gap_eV": 0.07, "onset_of_direct_absorption_at_10_per_μm_eV": 3.66, "direct_absorption_at_589_nm_per_μm": 0, "efficiency_of_an_ideal_solar_cell_0.5_μm_thick_by_direct_absorption_percent": 1.7}, "structure": {"cell": {"a": 7.173, "b": 8.768, "c": 8.866, "alpha": 115.48, "beta": 102.98, "gamma": 104.95}, "sites": [["C", "2i", 0.2034, 0.4278, 0.2781], ["C", "2i", 0.2116, 0.7872, 0.1729], ["C", "2i", 0.2121, 0.698, 0.2732], ["C", "2i", 0.2306, 0.9657, 0.2506], ["C", "2i", 0.229, 0.7888, 0.4504], ["C", "2i", 0.2497, 0.0642, 0.4318], ["C", "2i", 0.2475, 0.9729, 0.5319], ["C", "2i", 0.2671, 0.0803, 0.7126], ["C", "2i", 0.2895, 0.331, 0.6698], ["C", "2i", 0.2875, 0.2599, 0.7847], ["H", "2i", 0.0744, 0.4153, 0.3244], ["H", "2i", 0.188, 0.2914, 0.182], ["H", "2i", 0.1975, 0.7098, 0.0345], ["H", "2i", 0.2336, 0.037, 0.1767], ["H", "2i", 0.2308, 0.7227, 0.529], ["H", "2i", 0.3002, 0.3429, 0.9218], ["H", "2i", 0.3517, 0.4983, 0.3937], ["O", "2i", 0.1971, 0.5233, 0.1821], ["N", "2i", 0.2716, 0.2424, 0.5031], ["Cl", "2i", 0.2674, 0.9853, 0.8477], ["Cl", "2i", 0.3225, 0.5618, 0.7597]], "relaxed_in": "r²SCAN+rVV10", "starting_structure": "a measured one from the Crystallography Open Database"}, "ground_state": {"method": "r²SCAN+rVV10", "program": "dft", "energy_above_hull_meV_per_atom": 309, "magnetic_order": "none"}, "notes_on_the_results": {"notes": ["Every transition is moved up by 0.72 eV, which makes the least direct gap 3.36 eV, as in HSE06. The band gap in HSE06 is 3.31 eV, and without phonons nothing is absorbed between the two.", "The transition across r²SCAN+rVV10's least direct gap, at a point near k = (0.5, −0.2, 0), is weak: its Kane energy 2|p|²/m is 0.06 eV, as a mean over polarisations. The first transition at that point whose mean Kane energy is 1 eV or more lies 1.14 eV higher.", "Some polarisation reaches 1 per μm at 3.36 eV, and at 3.80 eV all of them do, a spread of 0.44 eV. The first polarisation lies at 40° from b and the last along b, 39° apart.", "Up to 10 eV, the mean ε₂, smoothed by 0.1 eV, has 5 peaks, of which the lowest in energy and the most prominent are 3.5 at 3.8 eV, 6.7 at 4.7 eV, 4.7 at 5.7 eV and 2.5 at 7.5 eV.", "The remaining notes are on the crystal's structure and ground state.", "Its volume ends 7% smaller than in the measured structure from which it began. The calculation leaves out thermal and zero-point expansion."]}, "run_times": {"this_property": ["HSE06 single point with band energies (42 atoms, 36 k-points, bands at 8 k-points): 25 s on 32 vCPUs (AMD EPYC).", "r²SCAN+rVV10 single point with independent-particle optics (42 atoms, 48 k-points, 178 bands, k·p interpolation between the k-points): 40 s on 16 vCPUs (AMD EPYC).", "r²SCAN+rVV10 single point with independent-particle optics (42 atoms, 48 k-points, 1 k-point for the optics, 61 empty bands): 27 s on 16 vCPUs (AMD EPYC).", "Together these used 31 vCPU-minutes."]}}